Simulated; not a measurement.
{"formula": "Nb5B2Sb", "space_group": "I4/mcm", "property": "plasma frequency and Fermi velocity", "method": {"name": "r²SCAN", "program": "The DFT code and BoltzTraP2 26.3.1", "known_error": "In our tests on 28 metals, its plasma frequencies missed the measured ones by 13% in the median and were mostly too high, most of all in the magnets Fe and FeSn, at 1.7 and 2.6 times the measured."}, "notes": ["BoltzTraP2 interpolated the bands from 3848 irreducible k-points. The sums over the Fermi surface are at 300 K, without spin–orbit coupling. The plasma frequency is Drude's, unscreened. All electrons are taken to have one mean free path λ, which isn't calculated. Correlations that make electrons heavier are left out."], "values": {"plasma_frequency_eV": 2.77, "rms_fermi_velocity_1e5_m_per_s": 4.14, "resistivity_times_mean_free_path_1e-16_ohm_m2": 28.8, "lowest_plasma_frequency_eV": 2.43, "highest_plasma_frequency_eV": 3.36, "resistivity_times_mean_free_path_along_best_axis_1e-16_ohm_m2": 20.5, "resistivity_times_mean_free_path_along_worst_axis_1e-16_ohm_m2": 36.3}, "structure": {"cell": {"a": 6.392, "c": 11.981}, "sites": [["Nb", "4c", 0, 0, 0], ["Nb", "16l", 0.1636, 0.6636, 0.1307], ["B", "8h", 0.378, 0.878, 0], ["Sb", "4a", 0, 0, 0.25]], "relaxed_in": "r²SCAN", "starting_structure": "a calculated one from the Alexandria database"}, "ground_state": {"method": "r²SCAN", "program": "dft", "energy_above_hull_meV_per_atom": 52, "magnetic_order": "none"}, "notes_on_the_results": {"notes": ["The plasma frequency is 2.43 eV in the ab plane and 3.36 along c, with a root mean square of 2.77. On their own k-mesh, these sums have 0.26 states per eV and atom at the Fermi level.", "The resistivity times λ is 36.3 × 10⁻¹⁶ Ω m² in the ab plane and 20.5 along c, with a harmonic mean of 28.8."]}, "run_times": {"this_property": ["r²SCAN single point with band energies, 15 runs (16 atoms, 200 k-points): from 7 s (bands at 38 k-points) to 44 s (bands at 962 k-points) on 16 vCPUs (AMD EPYC), summing to 6.8 min.", "BoltzTraP2, band interpolation and Boltzmann transport, 5 runs (16 atoms): from 4 s (9 bands, 38 irreducible k-points) to 19 s (10 bands, 1,352 irreducible k-points) on 4 vCPUs (AMD EPYC), summing to 40 s.", "BoltzTraP2, band interpolation and Boltzmann transport (16 atoms, 10 bands, 3,848 irreducible k-points): 82 s on 32 vCPUs (AMD EPYC).", "Together these used 2.6 vCPU-hours."]}}